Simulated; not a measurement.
{"material": "amorphous Zn₅₄Ge₂₆W₂₀ oxide", "nominal_atomic_percent": {"Ge": 9.77, "O": 62.41, "W": 7.52, "Zn": 20.3}, "how_its_cells_were_made": "The learned potential PET-MAD-S 1.6 cooled 6 melts of about 99 atoms (starting temperature 3000 to 4000 K) at 66 to 87 K/ps, with its pressure corrected to DFT's, to 45% of their starting temperature, and then to 300 K in a few ps. VASP, in r²SCAN+rVV10 without spin, then relaxed each glass's atoms and volume at 0 K. Springs kept the hot anions from pairing. So fast a quench leaves more disorder than a real glass has, and the composition may really crystallise or unmix.", "cell": "Number 1 of 6. One cell's values scatter about the glass's.", "atoms_in_the_cell": {"Ge": 10, "O": 61, "W": 7, "Zn": 20}, "structure": {"method": "A learned potential's quench, last relaxed in r²SCAN+rVV10 by our DFT code.", "cubic_cell_side_angstrom": 10.844, "positions_angstrom": {"Ge": [[6.03, 8.23, 0.83], [0.0, 8.77, 2.4], [3.18, 6.88, 6.06], [10.69, 6.51, 6.7], [0.41, 9.75, 6.0], [2.94, 2.7, 10.03], [5.99, 5.72, 2.48], [2.0, 2.33, 5.66], [9.02, 6.71, 1.38], [7.89, 8.16, 7.24]], "O": [[9.94, 10.32, 10.2], [8.95, 1.43, 8.81], [7.76, 8.28, 5.5], [7.46, 0.37, 4.08], [8.16, 1.07, 0.67], [9.55, 5.73, 2.7], [9.38, 8.3, 3.33], [1.49, 4.52, 3.12], [9.17, 2.82, 4.17], [7.26, 7.0, 1.53], [6.93, 4.18, 1.79], [1.44, 4.97, 0.27], [0.55, 2.9, 6.5], [6.37, 9.4, 2.52], [0.27, 7.72, 9.31], [4.12, 3.81, 10.79], [4.22, 6.03, 7.21], [3.3, 9.78, 2.72], [5.31, 0.25, 6.54], [5.19, 1.26, 1.66], [3.6, 8.41, 6.84], [0.08, 10.52, 2.73], [1.23, 2.33, 9.55], [6.32, 7.44, 7.6], [10.58, 8.17, 6.1], [7.55, 3.52, 9.88], [6.9, 5.65, 3.99], [1.54, 6.27, 5.96], [8.17, 9.64, 8.11], [3.27, 7.13, 9.43], [7.31, 9.38, 10.84], [5.73, 7.38, 10.1], [9.09, 5.6, 0.03], [9.02, 6.87, 7.63], [9.91, 10.71, 5.29], [1.41, 1.74, 4.11], [8.52, 3.79, 7.31], [2.23, 2.43, 1.13], [1.91, 9.81, 5.15], [2.68, 1.15, 6.8], [3.77, 1.21, 9.66], [4.81, 0.32, 4.21], [1.92, 10.05, 9.44], [9.94, 5.64, 5.33], [7.66, 1.39, 6.57], [4.91, 7.13, 1.9], [3.25, 3.57, 5.55], [4.72, 9.5, 8.75], [4.61, 4.59, 2.63], [5.79, 2.91, 7.75], [9.97, 8.13, 0.89], [6.11, 2.79, 4.69], [6.64, 0.9, 9.3], [2.95, 3.92, 8.61], [3.67, 6.65, 4.4], [1.34, 9.07, 0.94], [1.21, 7.63, 3.06], [4.74, 9.52, 0.72], [10.26, 3.18, 1.34], [0.21, 10.46, 7.59], [0.13, 5.39, 8.05]], "W": [[7.58, 2.7, 8.33], [8.04, 0.04, 10.14], [1.09, 3.75, 1.5], [0.51, 9.2, 10.2], [6.39, 1.15, 5.27], [4.98, 10.54, 2.48], [4.75, 7.74, 8.54]], "Zn": [[5.21, 3.17, 1.4], [3.17, 7.74, 2.84], [9.76, 6.18, 9.29], [10.18, 1.26, 3.83], [9.18, 0.22, 7.21], [7.65, 3.8, 3.67], [3.36, 4.71, 4.01], [8.53, 3.81, 0.69], [3.64, 10.22, 10.26], [3.2, 5.39, 10.05], [4.31, 4.07, 7.19], [5.0, 1.02, 8.23], [3.58, 10.27, 6.12], [8.46, 6.75, 4.39], [0.36, 6.05, 3.82], [8.48, 9.62, 4.32], [1.02, 3.77, 8.19], [9.76, 3.69, 5.75], [1.44, 0.87, 8.33], [1.87, 10.83, 3.43]]}}, "density": {"method": "The volume that VASP's r²SCAN+rVV10 gave after the learned potential's quench.", "known_error": "It was 4% from the measured density (root mean square) in 45 oxide glasses and dense films.", "g_per_cm3": 5.59}, "thermal_conductivity": {"method": "Calculated by the harmonic theory of Allen and Feldman, in r²SCAN+rVV10 without spin, by our plane-wave PAW DFT code. That relaxed the cell's atoms again at its volume, to 0.003 eV/Å, and found its force constants by perturbation theory, at 500 eV and Γ. They were interpolated to 4×4×4 wavevectors, with the long-ranged forces of the Born charges. A mode's diffusivity sums its couplings to the others by the heat flux, and we gave that sum's delta function a Gaussian's standard deviation of 1 meV, which is four spacings of the lower half of the modes. The modes have Bose–Einstein statistics, and the structure is frozen at every temperature. Anharmonicity, the long free paths of sound waves, any electrons' heat and a film's interfaces are left out.", "known_error": "It usually reads low, and it failed its check on films. For about 55 bulk oxide glasses at room temperature, it gave a median 0.8 of the measured value, and 0.65 to 1.1 for eight in ten. About a quarter of those were measured as diffusivities, which we multiplied by our own heat capacities. For 19 oxide and nitride films the median was 0.8 too, but that range was 0.5 to 1.6, and it predicted the changes between one laboratory's films no better than assuming none. In–Zn and In–Ga–Zn oxides read 0.45 to 0.75, and no oxide of Hf or Zr could be checked. Other temperatures are nearly unchecked, and the cold values can be much lower still, as Si₃N₄'s was at 100 K.", "at_300_k_w_per_m_k": 0.622, "along_x_y_and_z_at_300_k_w_per_m_k": [0.614, 0.643, 0.609], "by_temperature_w_per_m_k": {"100 K": 0.375, "150 K": 0.478, "200 K": 0.544, "250 K": 0.589, "300 K": 0.622, "400 K": 0.665, "500 K": 0.69, "600 K": 0.705}}, "dielectric_response": {"method": "Perturbation theory in r²SCAN+rVV10 by our DFT code, on a shifted 2×2×2 mesh, with the ions' part from the harmonic modes at Γ. One soft mode can dominate that part in a cell.", "known_error": "These weren't themselves checked against measurements. In 356 oxide cells both constants were a median 2% above those of a method in VASP, whose static constant erred by about 25% against measured oxides. That one was 1.6 to 1.8 times too high for five of nine films with much La or Zr, and only 0.4 to 0.6 of the four highest measured constants, those of Nb₂O₅, SrTa₂O₆, LaLuO₃ and a bismuth borate.", "electronic_dielectric_constant": 3.65, "static_dielectric_constant": 11.5, "mean_born_charges_e": {"Ge": 3.56, "O": -1.91, "W": 5.15, "Zn": 2.23}}, "run_times": ["r²SCAN+rVV10 relaxation, perturbation theory with a field and Allen–Feldman sums in our DFT code (98 atoms): 398 s on 16 vCPUs (AMD EPYC)."]}